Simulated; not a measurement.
{"formula": "Zr2ON2", "space_group": "P1", "property": "spin–orbit splittings at the band edges", "method": {"name": "r²SCAN with spin–orbit coupling", "program": "dft", "known_error": "In our tests on 11 semiconductors with no atom heavier than tellurium, r²SCAN's split-off energies were typically 5% under the measured ones (in Carrier and Wei, arXiv:cond-mat/0403409), while its gaps are usually too narrow, and its spin splittings have had only one test against measurement (Sakano et al., arXiv:1205.3005)."}, "notes": ["The bands, and so the gap, were made self-consistent with spin–orbit coupling, with no atom moved.", "Coordinates of k are in the reciprocal axes of the conventional cell.", "The remaining notes are on the crystal's structure and ground state.", "The gap in r²SCAN is typically 20 to 30% too narrow, by our tests."], "values": {"r²SCAN_gap_without_the_coupling_eV": 2.1, "r²SCAN_gap_with_the_coupling_eV": 2.1, "valence_top_at": "near k = (0.33, −0.29, 0.29)", "conduction_bottom_at": "Γ", "valence_spin_splitting_meV": 5, "conduction_spin_splitting_meV": 0, "conduction_spin_splitting_coefficient_α_eV_Å": "under 0.05"}, "structure": {"cell": {"a": 8.776, "b": 8.785, "c": 8.794, "alpha": 109.49, "beta": 109.44, "gamma": 109.38}, "sites": [["Zr", "1a", 0, 0, 0], ["Zr", "1a", 0.0001, 0.4952, 0.5037], ["Zr", "1a", 0.0305, 0.2351, 0.7138], ["Zr", "1a", 0.2137, 0.4515, 0.1718], ["Zr", "1a", 0.2412, 0.6901, 0.9569], ["Zr", "1a", 0.2663, 0.2159, 0.4764], ["Zr", "1a", 0.2871, 0.9577, 0.7471], ["Zr", "1a", 0.4656, 0.1802, 0.2175], ["Zr", "1a", 0.4935, 0.4168, 0.9267], ["Zr", "1a", 0.4975, 0.9235, 0.4316], ["Zr", "1a", 0.53, 0.7405, 0.719], ["Zr", "1a", 0.7133, 0.4504, 0.6694], ["Zr", "1a", 0.737, 0.1908, 0.9545], ["Zr", "1a", 0.7553, 0.708, 0.4541], ["Zr", "1a", 0.7787, 0.9492, 0.2456], ["Zr", "1a", 0.9691, 0.6726, 0.2183], ["O", "1a", 0.0079, 0.2385, 0.443], ["O", "1a", 0.0199, 0.9345, 0.2267], ["O", "1a", 0.2001, 0.9301, 0.9525], ["O", "1a", 0.4774, 0.6574, 0.4335], ["O", "1a", 0.5203, 0.9455, 0.1857], ["O", "1a", 0.7665, 0.4451, 0.9338], ["O", "1a", 0.7998, 0.7444, 0.7366], ["O", "1a", 0.9848, 0.432, 0.2344], ["N", "1a", 0.0195, 0.7467, 0.4922], ["N", "1a", 0.2162, 0.7189, 0.2044], ["N", "1a", 0.232, 0.1582, 0.6851], ["N", "1a", 0.2592, 0.2488, 0.235], ["N", "1a", 0.2825, 0.6945, 0.7265], ["N", "1a", 0.2971, 0.4804, 0.9793], ["N", "1a", 0.4828, 0.4773, 0.7028], ["N", "1a", 0.4894, 0.1715, 0.4742], ["N", "1a", 0.5108, 0.9771, 0.6902], ["N", "1a", 0.5206, 0.2146, 0.0063], ["N", "1a", 0.7075, 0.6754, 0.1897], ["N", "1a", 0.7145, 0.4365, 0.421], ["N", "1a", 0.7384, 0.9655, 0.9969], ["N", "1a", 0.777, 0.9765, 0.5022], ["N", "1a", 0.9772, 0.1947, 0.9209], ["N", "1a", 0.9775, 0.4662, 0.7359]], "relaxed_in": "r²SCAN", "starting_structure": "a calculated one from the Materials Project"}, "ground_state": {"method": "r²SCAN", "program": "dft", "energy_above_hull_meV_per_atom": 0, "magnetic_order": "none"}, "notes_on_the_results": {"notes": ["Without the coupling, neither edge is a threefold level that lies clear of the other bands, so no split-off energy is given.", "Spins at the valence edge: the band's two branches lie 4.8 meV apart. The edge is a valley away from the k-points at which time reversal makes them meet, so it has no linear coefficient.", "Spins at the conduction edge: the band's two branches lie within 1 meV of each other. Near Γ they have no splitting that is linear in k, or one with a coefficient under 0.05 eV Å. The fit gives about 0.020, which is too small to be resolved here."]}, "run_times": {"this_property": ["r²SCAN+SOC single point with band energies (40 atoms, 3×3×3 k-mesh, with a search for the band edges over many further k-points): 4.5 min on 16 vCPUs (AMD EPYC)."]}}